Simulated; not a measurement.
{"material": "amorphous SiO₂/largely crystalline HfO₂ with an oxide layer of 75% Ba and 25% Nb", "family": "dipole layers between amorphous silica and largely crystalline hafnia", "design": {"dopant": "Nb", "codopant": "Ba", "share": 75}, "added_cations_1e14_per_cm2": {"Ba": 5.44, "Nb": 1.81}, "method": "Learned potentials made this structure. NEP89 quenched the two films, and PET-MAD relaxed them, and then, with every mass set to 25 u, melted the middle of the stack at 5000 K, held it at 3200 K for 4.5 ps, cooled it to 1400 K in 9 ps and then to 100 K, and relaxed it. r²SCAN at 500 eV (PAW, Γ point, dipole correction) then relaxed it for up to 12 steps, towards 0.12 eV/Å. Atoms tagged 0 stayed where the potentials put them, and those tagged 2 moved as one body. The undoped stacks' and crystalline oxides' values were calculated beforehand in the DFT code, with the same PAW files. A threshold shift is the vacuum step of a blank, which is the same stack with a layer of HfO₂, less this stack's.", "check_against_measurements": "This method missed its check: for six elements, differences between mean shifts were 0.32 V off, where 0.25 was allowed and predicting no change gives 0.44. That supports a large change's direction, and not its size. The other quantities are unchecked. No measured shift was compared for Ba. No measured shift was compared for Nb.", "limits": "There is no silicon channel, gate metal or fixed charge, and the layer was put at the interface by hand. The potentials have no explicit long-range electrostatics. PET-MAD's energies favour large dipoles more than r²SCAN's do, so it probably exaggerates differences between layers. The slab's free faces can set its gap. The melt's height is fixed by an assumed volume for each oxide, which the added thickness mostly repeats.", "note": "This is one small glass. Its step scatters from glass to glass by 0.6 to 1.2 V, depending on the layer, so only the mean of many is a prediction. A state's shares are as the DFT code divides it among the atoms, and another division would give other shares.", "zero_of_the_shifts": "The blank only adds HfO₂ to HfO₂, which should shift nothing, yet its vacuum step lies 0.26 ± 0.05 V from that of the stack with no layer, for an unknown cause. So the zero of these shifts is unsure by about that much, and those from the blank were mostly more negative than the measured ones.", "threshold_shift_of_all_cells_V": {"mean": -1.18, "standard_error": 0.075, "cells": 127, "mean_from_the_stack_with_no_layer": -0.92}, "r2SCAN": {"vacuum_step_hafnia_less_silica_eV": -0.553, "slab_gap_eV": 4.157, "highest_filled_state_shares": {"Si": 0.02, "O": 0.93, "Hf": 0.02, "Ba": 0.03, "Nb": 0.0}, "lowest_empty_state_shares": {"Si": 0.02, "O": 0.4, "Hf": 0.08, "Ba": 0.07, "Nb": 0.43}, "threshold_shift_V": -1.074, "largest_force_left_eV_per_angstrom": 0.08, "dopants": {"Ba": {"effective_coordination_number": 5.37, "oxygen_bond_angstrom": 2.695, "share_of_its_oxygens_on_Si": 0.43, "share_of_its_oxygens_on_Hf": 0.46}, "Nb": {"effective_coordination_number": 3.9, "oxygen_bond_angstrom": 1.85, "share_of_its_oxygens_on_Si": 0.12, "share_of_its_oxygens_on_Hf": 0.5}}, "Si_O_Si_bridges": 46, "oxygens_on_one_Si": 5, "O_O_bonds": 0}, "structure_from_the_learned_potentials": {"cell_angstrom": [10.5, 10.5, 30.0], "elements": "Si Si O O Si O O Si O Si Si Si O O O O Si Si O O O O Si O O O O O Si O Si O O O O O Si O Si O Si O O O O O O O O O Si O Si Si Si Si O Si O O O O O Si Si O O O O O O Si O O O O O O Hf O O O O O Hf O O Hf O Hf O O Hf O O O Hf Hf O Hf Hf O O Hf O O O O Hf Hf O Hf Hf Hf O O O O Hf O O O O O O O Hf O Hf Hf O O Hf O O O O Hf Hf Hf O Hf O O Ba Ba Nb O O Ba O O O O O O O O Ba O Nb Ba Ba", "tags": "1001111011100101110100101010010110101001110001111110100011100001001110101122122121122222211111211212222112122221212111122211111121222121212111221111111111111111111", "positions_angstrom": [[6.338, 6.414, 11.857], [10.06, 7.42, 6.389], [2.42, 7.739, 7.527], [2.043, 7.608, 11.78], [8.274, 2.576, 11.519], [0.624, 3.506, 9.507], [3.711, 8.109, 9.83], [6.4, 3.985, 6.935], [5.628, 10.36, 10.675], [3.21, 2.471, 10.985], [6.896, 4.074, 13.792], [7.18, 6.887, 6.083], [9.618, 8.591, 7.441], [5.682, 3.403, 14.584], [2.889, 2.609, 8.452], [0.943, 9.614, 10.292], [0.501, 3.626, 11.115], [7.549, 4.999, 9.577], [6.654, 5.325, 5.993], [0.059, 5.132, 11.545], [2.307, 5.9, 5.732], [6.117, 7.909, 5.352], [3.582, 7.964, 11.416], [0.992, 3.598, 6.926], [4.03, 3.694, 10.189], [8.722, 7.001, 5.523], [10.037, 7.679, 11.174], [6.251, 1.048, 8.499], [8.091, 9.01, 7.806], [5.728, 10.378, 13.368], [3.432, 8.661, 8.378], [2.391, 1.2, 10.433], [4.24, 1.71, 12.028], [0.709, 1.144, 8.373], [6.372, 5.955, 10.209], [4.889, 4.062, 7.505], [9.422, 6.213, 11.032], [2.571, 5.163, 8.206], [4.986, 8.916, 5.977], [2.348, 6.176, 18.934], [1.656, 0.224, 9.37], [0.474, 9.27, 13.048], [0.806, 8.001, 5.485], [0.138, 6.085, 7.15], [6.625, 2.439, 6.354], [6.052, 5.058, 12.743], [7.832, 1.191, 10.795], [8.125, 6.204, 11.98], [7.78, 3.746, 10.555], [8.944, 5.85, 9.535], [6.153, 8.88, 13.958], [2.778, 10.134, 8.37], [0.757, 8.644, 11.612], [1.266, 2.675, 8.26], [3.678, 4.028, 8.572], [6.469, 0.862, 6.874], [4.568, 6.794, 11.872], [4.844, 0.163, 12.043], [6.548, 7.868, 12.73], [7.447, 4.266, 8.135], [7.717, 10.283, 6.818], [4.834, 8.659, 7.583], [3.55, 8.438, 5.29], [6.91, 0.313, 9.806], [1.484, 5.181, 6.98], [7.299, 7.582, 7.568], [2.005, 3.33, 11.75], [7.786, 9.534, 9.309], [7.636, 2.841, 12.958], [5.354, 0.035, 5.95], [3.705, 9.481, 12.106], [2.321, 7.546, 5.913], [2.636, 2.732, 18.909], [5.403, 2.289, 19.666], [3.663, 4.371, 24.658], [6.109, 7.865, 24.706], [7.889, 9.52, 18.986], [6.428, 6.113, 22.894], [7.545, 0.865, 23.174], [1.565, 0.85, 17.089], [3.708, 6.11, 22.698], [2.349, 2.454, 14.919], [2.474, 7.856, 21.152], [8.962, 9.613, 22.697], [7.546, 4.364, 23.18], [8.916, 7.866, 24.655], [3.662, 0.866, 24.649], [2.297, 7.862, 23.176], [6.104, 0.861, 24.699], [1.142, 4.447, 19.056], [2.813, 0.88, 20.899], [7.903, 0.836, 21.005], [9.301, 9.612, 20.514], [7.504, 6.13, 19.227], [8.91, 0.867, 24.65], [10.442, 9.852, 18.735], [0.863, 7.92, 18.29], [10.21, 6.113, 24.283], [10.298, 7.853, 20.292], [2.297, 4.364, 23.18], [4.962, 9.611, 24.278], [6.427, 2.615, 22.892], [1.182, 9.614, 22.896], [6.531, 4.187, 19.473], [4.824, 4.637, 20.419], [6.107, 4.36, 24.71], [10.427, 8.09, 16.608], [8.956, 2.618, 22.698], [4.959, 6.112, 24.286], [2.294, 0.865, 23.178], [3.707, 2.621, 22.699], [9.147, 6.143, 20.474], [7.548, 7.863, 23.18], [3.714, 2.801, 20.562], [1.178, 6.113, 22.889], [0.1, 2.546, 18.861], [7.413, 8.96, 14.919], [7.824, 7.926, 21.064], [9.31, 2.587, 20.578], [8.914, 4.371, 24.656], [3.71, 9.611, 22.693], [1.177, 2.614, 22.888], [9.923, 2.22, 15.691], [6.653, 0.918, 17.275], [2.381, 4.37, 21.01], [10.302, 4.407, 20.635], [1.335, 0.817, 19.181], [3.975, 5.676, 15.884], [10.209, 9.613, 24.285], [3.474, 6.165, 20.582], [0.859, 7.861, 24.706], [0.853, 0.865, 24.707], [4.959, 2.614, 24.285], [4.893, 7.585, 20.418], [0.857, 4.361, 24.706], [7.846, 4.33, 21.102], [3.666, 7.864, 24.648], [3.675, 9.413, 20.556], [10.208, 2.614, 24.283], [6.554, 8.003, 19.388], [2.398, 9.49, 19.071], [6.752, 0.849, 19.178], [6.433, 9.612, 22.886], [8.956, 6.115, 22.697], [8.861, 10.375, 16.523], [3.614, 4.62, 13.598], [4.284, 7.36, 16.365], [9.907, 2.562, 11.636], [5.632, 7.573, 17.629], [8.677, 4.406, 16.872], [1.089, 4.25, 16.99], [7.962, 4.977, 14.586], [6.232, 4.285, 17.608], [4.769, 8.372, 14.765], [10.262, 5.976, 18.647], [5.4, 9.904, 19.672], [2.659, 8.093, 16.81], [7.95, 2.655, 19.098], [9.187, 7.301, 14.234], [10.49, 0.839, 20.792], [1.109, 2.511, 16.273], [4.766, 2.54, 16.662], [2.165, 9.861, 14.833]]}, "structure_after_r2SCAN": {"cell_angstrom": [10.5, 10.5, 30.0], "elements": "Si Si O O Si O O Si O Si Si Si O O O O Si Si O O O O Si O O O O O Si O Si O O O O O Si O Si O Si O O O O O O O O O Si O Si Si Si Si O Si O O O O O Si Si O O O O O O Si O O O O O O Hf O O O O O Hf O O Hf O Hf O O Hf O O O Hf Hf O Hf Hf O O Hf O O O O Hf Hf O Hf Hf Hf O O O O Hf O O O O O O O Hf O Hf Hf O O Hf O O O O Hf Hf Hf O Hf O O Ba Ba Nb O O Ba O O O O O O O O Ba O Nb Ba Ba", "tags": "1001111011100101110100101010010110101001110001111110100011100001001110101122122121122222211111211212222112122221212111122211111121222121212111221111111111111111111", "positions_angstrom": [[6.398, 6.432, 11.87], [10.06, 7.42, 6.389], [2.42, 7.739, 7.527], [2.1, 7.601, 11.78], [8.338, 2.584, 11.511], [0.647, 3.509, 9.514], [3.736, 8.102, 9.821], [6.4, 3.985, 6.935], [5.681, 10.37, 10.694], [3.237, 2.48, 10.992], [6.992, 4.08, 13.803], [7.18, 6.887, 6.083], [9.618, 8.591, 7.441], [5.784, 3.446, 14.63], [2.889, 2.609, 8.452], [0.986, 9.624, 10.316], [0.541, 3.637, 11.125], [7.598, 5.016, 9.572], [6.654, 5.325, 5.993], [0.081, 5.14, 11.527], [2.307, 5.9, 5.732], [6.117, 7.909, 5.352], [3.633, 7.962, 11.414], [0.992, 3.598, 6.926], [4.055, 3.696, 10.173], [8.722, 7.001, 5.523], [10.099, 7.698, 11.201], [6.251, 1.048, 8.499], [8.091, 9.01, 7.806], [5.762, 10.398, 13.379], [3.432, 8.661, 8.378], [2.408, 1.216, 10.44], [4.274, 1.712, 12.021], [0.709, 1.144, 8.373], [6.417, 5.949, 10.222], [4.889, 4.062, 7.505], [9.465, 6.245, 11.024], [2.571, 5.163, 8.206], [4.986, 8.916, 5.977], [2.433, 6.298, 18.977], [1.669, 0.237, 9.382], [0.559, 9.279, 13.079], [0.806, 8.001, 5.485], [0.138, 6.085, 7.15], [6.625, 2.439, 6.354], [6.138, 5.082, 12.774], [7.885, 1.224, 10.746], [8.173, 6.253, 11.974], [7.907, 3.776, 10.543], [8.974, 5.904, 9.52], [6.209, 8.907, 13.976], [2.778, 10.134, 8.37], [0.824, 8.653, 11.642], [1.266, 2.675, 8.26], [3.678, 4.028, 8.572], [6.469, 0.862, 6.874], [4.631, 6.798, 11.865], [4.882, 0.167, 12.054], [6.592, 7.892, 12.746], [7.447, 4.266, 8.135], [7.717, 10.283, 6.818], [4.834, 8.659, 7.583], [3.55, 8.438, 5.29], [6.939, 0.327, 9.805], [1.484, 5.181, 6.98], [7.299, 7.582, 7.568], [2.048, 3.355, 11.757], [7.804, 9.542, 9.303], [7.663, 2.829, 12.934], [5.354, 0.035, 5.95], [3.753, 9.479, 12.095], [2.321, 7.546, 5.913], [2.72, 2.866, 18.944], [5.48, 2.424, 19.71], [3.778, 4.505, 24.71], [6.223, 8.0, 24.758], [7.967, 9.661, 19.016], [6.543, 6.248, 22.946], [7.66, 1.0, 23.226], [1.665, 0.947, 17.138], [3.822, 6.244, 22.75], [2.428, 2.539, 14.959], [2.562, 7.99, 21.199], [9.077, 9.747, 22.749], [7.66, 4.499, 23.232], [9.031, 8.0, 24.707], [3.777, 1.0, 24.701], [2.412, 7.997, 23.228], [6.218, 0.995, 24.751], [1.225, 4.579, 19.095], [2.894, 1.013, 20.939], [7.988, 0.973, 21.047], [9.376, 9.734, 20.559], [7.583, 6.263, 19.294], [9.025, 1.002, 24.702], [10.524, 9.965, 18.78], [0.942, 8.036, 18.318], [10.325, 6.247, 24.335], [10.382, 7.977, 20.346], [2.412, 4.499, 23.232], [5.076, 9.746, 24.33], [6.542, 2.75, 22.944], [1.297, 9.748, 22.948], [6.612, 4.325, 19.528], [4.891, 4.768, 20.439], [6.222, 4.495, 24.762], [10.538, 8.235, 16.62], [9.07, 2.753, 22.75], [5.074, 6.246, 24.338], [2.408, 1.0, 23.23], [3.821, 2.756, 22.751], [9.231, 6.276, 20.52], [7.663, 7.997, 23.232], [3.791, 2.937, 20.604], [1.292, 6.247, 22.941], [0.18, 2.665, 18.901], [7.481, 9.013, 14.918], [7.907, 8.073, 21.105], [9.394, 2.713, 20.624], [9.029, 4.505, 24.708], [3.824, 9.745, 22.745], [1.291, 2.748, 22.94], [10.019, 2.306, 15.725], [6.718, 1.08, 17.322], [2.462, 4.502, 21.051], [10.384, 4.539, 20.664], [1.413, 0.926, 19.238], [4.078, 5.713, 15.94], [10.324, 9.747, 24.337], [3.55, 6.3, 20.634], [0.973, 7.996, 24.758], [0.968, 1.0, 24.759], [5.074, 2.748, 24.337], [4.965, 7.714, 20.435], [0.972, 4.496, 24.758], [7.933, 4.458, 21.149], [3.781, 7.998, 24.7], [3.761, 9.544, 20.604], [10.322, 2.748, 24.335], [6.628, 8.138, 19.427], [2.494, 9.616, 19.109], [6.83, 0.982, 19.224], [6.548, 9.746, 22.938], [9.071, 6.25, 22.749], [8.896, 10.47, 16.539], [3.712, 4.647, 13.649], [4.374, 7.405, 16.418], [9.969, 2.558, 11.661], [5.727, 7.701, 17.661], [8.748, 4.426, 16.918], [1.174, 4.354, 17.021], [8.108, 4.948, 14.567], [6.32, 4.434, 17.66], [4.845, 8.394, 14.797], [10.342, 6.11, 18.674], [5.486, 10.036, 19.723], [2.751, 8.144, 16.856], [8.035, 2.793, 19.143], [9.245, 7.338, 14.249], [10.571, 0.961, 20.839], [1.197, 2.608, 16.324], [4.806, 2.708, 16.762], [2.208, 9.935, 14.916]]}, "run_times": ["melt and quench of 2 cells with the learned potential PET-MAD, 64 runs (163 atoms): 2,901 to 10,385 s each on 4 vCPUs (AMD EPYC, Intel Xeon).", "r²SCAN relaxation, 127 runs (163 atoms): 127 to 1,508 s each on 16 vCPUs (AMD EPYC, Intel Xeon).", "HSE06 single point, 4 runs (163 atoms): 476 to 915 s each on 16 vCPUs (AMD EPYC, Intel Xeon)."]}